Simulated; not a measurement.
{"formula": "Sr2CoAuN", "space_group": "P4/mmm", "property": "magnetic ordering temperature, exchange couplings and magnons", "method": {"name": "r²SCAN linear response, with a classical Monte Carlo", "program": "The DFT code and UppASD 6.0.2"}, "notes": ["The spins are turned slightly, with all the electrons free to relax, and the energy is mapped on E = −Σ J e·e over pairs of unit vectors, so a positive J favours parallel spins.", "The Curie–Weiss temperature is much rougher than an ordering temperature, and can have the wrong sign where couplings compete.", "A coupling's neighbours are the number of such pairs that an atom of its first site has, on average.", "The values leave out spin–orbit coupling.", "The remaining notes are on the crystal's structure and ground state.", "r²SCAN can give a metal moments that are too large, or that the real one lacks, and can choose the wrong order."], "caution": "Some of these results are doubtful; see the notes after them.", "structure": {"cell": {"a": 5.404, "c": 3.571}, "sites": [["Sr", "2e", 0, 0.5, 0.5], ["Co", "1a", 0, 0, 0], ["Au", "1c", 0.5, 0.5, 0], ["N", "1b", 0, 0, 0.5]], "relaxed_in": "r²SCAN", "starting_structure": "a calculated one from the Open Quantum Materials Database"}, "values": {"neel_temperature_K": 289, "mean_field_temperature_K": 878, "curie_weiss_temperature_K": -734, "model_keeps_the_order": true, "magnon_bandwidth_meV": 527, "fastest_magnon_speed_km_per_s": 270, "mean_spins_with_what_they_induce_μB": {"Co": 1.0}, "chief_couplings": [{"pair": "Co–Co", "distance_Å": 3.57, "neighbours": 2, "spins": "opposed", "J_meV": -105.2}, {"pair": "Co–Co", "distance_Å": 5.4, "neighbours": 4, "spins": "parallel", "J_meV": 1.7}, {"pair": "Co–Co", "distance_Å": 7.14, "neighbours": 2, "spins": "parallel", "J_meV": 4.8}]}, "ground_state": {"method": "r²SCAN", "program": "dft", "energy_above_hull_meV_per_atom": 35, "magnetic_order": "antiferromagnetic"}, "notes_on_the_results": {"notes": ["In this calculation it is a metal.", "All of one atom's couplings add up to: Co +227 meV. In such a sum each counts as positive where it favours this order. The model fades them out between 12 and 24 Å, and each sum is of the faded ones, though the chief couplings are given whole. In the model, parallel spins lie 208 meV per spin above this order, with the structure held.", "In the model this order is stable against every small turn, so no spiral, canting or other order lies lower.", "Moments this small change their size as they turn, which the model leaves out, so the temperatures may be wrong by a factor of two or more.", "The magnons are from linear spin-wave theory without anisotropy. The long waves' speed in the slowest direction couldn't be settled. The higher magnons would be broadened by the electrons' spin flips. The model holds these small moments at a fixed size, so its magnons may be far off.", "The response is on a k-mesh of 567 points, with a smearing of 0.1 eV.", "A metal's distant couplings converge slowly. In our test on 142 metals of up to 16 atoms, by the force theorem, a k-mesh 1.5 times as fine, with the couplings faded out by 36 Å, changed the mean-field temperature by a median 1%. It changed those stiffnesses and magnon speeds that we would give as values by a median 3%, and one in ten by over 14%, and it reversed the order's stability against small turns in 9 of the metals."]}, "run_times": {"this_property": ["r²SCAN single point (10 atoms, 72 k-points, spin-polarised, light settings): 9 s on 4 vCPUs (AMD EPYC).", "r²SCAN single point with exchange couplings (10 atoms, 567 k-points, spin-polarised): 6.7 min on 8 vCPUs (Intel Xeon).", "UppASD, classical Heisenberg Monte Carlo temperature scan with the model's ground state and spin waves (2 spins and 528 couplings per cell, supercells of some thousands of spins): 5.2 min on 2 vCPUs (Intel Xeon).", "Together these used 65 vCPU-minutes."]}}